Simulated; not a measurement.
{"formula": "Nb4NiInC2", "space_group": "P-6m2", "property": "relaxed structure and formation energy", "method": {"name": "r²SCAN", "program": "dft", "known_error": "On alloys and other crystals with few anions or none in our tests, it missed measured formation enthalpies by 0.05 eV per atom and volumes by 1.5% on average. Its competing phases and elements may have used any of our builds. Put on one zero, their energies agreed within 0.13 meV per atom in nine of ten, but about one magnetic run in fifty ended in another state."}, "notes": ["A learned potential took the relaxation's first steps, and DFT finished it. No distortion of lower symmetry was looked for, except any that an order of spins or orbitals brings, so the crystal may be unstable against one.", "The hull is built from a list of measured and predicted phases of these elements, in the same method. Most of those were relaxed by a learned potential and then loosely by DFT, which in a few left the potential's cell as it was.", "In our tests the cohesive energies of 22 transition metals missed by 0.4 eV per atom on average, and a compound carries its elements' errors in proportion.", "The states at the Fermi level are averaged over about 0.1 eV.", "A label such as Nb1 counts that element's sites, in the structure's order.", "Our list of phases has no other structure of this formula, so none was compared."], "values": {"formation_energy_eV_per_atom": -0.427, "energy_above_hull_meV_per_atom": 92, "cohesive_energy_eV_per_atom": 6.43, "band_gap_eV": 0.0, "states_at_fermi_level_per_eV_per_atom": 0.49, "unenhanced_sommerfeld_coefficient_mJ_per_K2_per_mol_of_atoms": 1.16, "density_g_per_cm3": 8.11, "volume_Å3_per_atom": 14.56, "magnetic_order": "none", "dimensions_of_bonding": 3, "is_polar": false, "nearest_neighbours_Å": {"Nb–C": 2.19, "Nb–Ni": 2.65, "Nb–In": 3.03}, "neighbours": {"Nb1": "3 C at 2.19 Å, 3 In at 3.03 Å and 9 Nb (3 at 3.05 and 6 at 3.14 Å)", "Nb2": "3 C at 2.19 Å, 3 Ni at 2.65 Å and 9 Nb (3 at 3.05 and 6 at 3.14 Å)", "Ni": "6 Nb at 2.65 Å and 6 Ni at 3.14 Å", "In": "6 Nb at 3.03 Å and 6 In at 3.14 Å [anticuboctahedron]", "C": "6 Nb at 2.19 Å [CNb₆ octahedron]"}, "lowest_mixture_of_other_formulas": [{"formula": "Nb2InC", "space_group": "P6_3/mmc", "share_of_atoms": 0.5, "formation_energy_eV_per_atom": -0.525, "structure_is_from": "the Materials Project"}, {"formula": "Nb2C", "space_group": "Pnma", "share_of_atoms": 0.219, "formation_energy_eV_per_atom": -0.591, "structure_is_from": "the Materials Project"}, {"formula": "NbNi3", "space_group": "Pmmn", "share_of_atoms": 0.167, "formation_energy_eV_per_atom": -0.281, "structure_is_from": "the Materials Project"}, {"formula": "Nb6C5", "space_group": "C2/m", "share_of_atoms": 0.115, "formation_energy_eV_per_atom": -0.699, "structure_is_from": "the Materials Project"}], "energy_above_that_mixture_meV_per_atom": 92}, "structure": {"cell": {"a": 3.141, "c": 13.633}, "sites": [["Nb", "2g", 0, 0, 0.3217], ["Nb", "2h", "1/3", "2/3", 0.1415], ["Ni", "1a", 0, 0, 0], ["In", "1d", "1/3", "2/3", 0.5], ["C", "2i", "2/3", "1/3", 0.2313]], "relaxed_in": "r²SCAN", "before_relaxation": {"source": "a calculated one from the Open Quantum Materials Database", "space_group": "P-6m2", "cell": {"a": 3.16, "c": 13.721}, "sites": [["Nb", "2g", 0, 0, 0.3228], ["Nb", "2h", "1/3", "2/3", 0.1437], ["Ni", "1a", 0, 0, 0], ["In", "1d", "1/3", "2/3", 0.5], ["C", "2i", "2/3", "1/3", 0.2333]]}}, "notes_on_the_results": {"notes": ["Through its 3 C, each Nb shares edges with 3 Nb, and corners with 9 Nb (Nb–C–Nb 92 to 180°). That count leaves out Ni and In.", "The formation energy is relative to bcc Nb, ferromagnetic fcc Ni, tetragonal In and graphite.", "No lower state came from starting with parallel or opposed spins."]}, "run_times": {"relaxation_and_ground_state": ["The learned potential PET-OMat, first guess at the structure, which DFT may not use (8 atoms): 11 s on 4 vCPUs (AMD EPYC).", "r²SCAN single point, 10 runs: from 9 s (8 atoms, 432 k-points, light settings) to 42 s (16 atoms, 242 k-points, spin-polarised, light settings) on 4 vCPUs (Intel Xeon), summing to 2.9 min.", "r²SCAN single point, 2 runs (16 atoms, spin-polarised, light settings): 36 s (216 k-points) and 50 s (288 k-points) on 16 vCPUs (Intel Xeon).", "r²SCAN relaxation (8 atoms, 432 k-points, 5 steps): 26 s on 4 vCPUs (Intel Xeon).", "r²SCAN single point with band energies (8 atoms, 441 k-points, bands at 164 k-points): 33 s on 4 vCPUs (Intel Xeon).", "Together these used 39 vCPU-minutes."]}}